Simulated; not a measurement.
{"material": "amorphous SiO₂/largely crystalline HfO₂ with an oxide layer of 75% Ac and 25% Lu", "family": "dipole layers between amorphous silica and largely crystalline hafnia", "design": {"dopant": "Ac", "codopant": "Lu", "share": 25}, "added_cations_1e14_per_cm2": {"Ac": 5.44, "Lu": 1.81}, "method": "Learned potentials made this structure. NEP89 quenched the two films, and PET-MAD relaxed them, and then, with every mass set to 25 u, melted the middle of the stack at 5000 K, held it at 3200 K for 4.5 ps, cooled it to 1400 K in 9 ps and then to 100 K, and relaxed it. r²SCAN at 500 eV (PAW, Γ point, dipole correction) then relaxed it for up to 12 steps, towards 0.12 eV/Å. Atoms tagged 0 stayed where the potentials put them, and those tagged 2 moved as one body. The undoped stacks' and crystalline oxides' values were calculated beforehand in the DFT code, with the same PAW files. A threshold shift is the vacuum step of a blank, which is the same stack with a layer of HfO₂, less this stack's.", "check_against_measurements": "This method missed its check: for six elements, differences between mean shifts were 0.32 V off, where 0.25 was allowed and predicting no change gives 0.44. That supports a large change's direction, and not its size. The other quantities are unchecked. No measured shift was compared for Ac. No measured shift was compared for Lu.", "limits": "There is no silicon channel, gate metal or fixed charge, and the layer was put at the interface by hand. The potentials have no explicit long-range electrostatics. PET-MAD's energies favour large dipoles more than r²SCAN's do, so it probably exaggerates differences between layers. The slab's free faces can set its gap. The melt's height is fixed by an assumed volume for each oxide, which the added thickness mostly repeats.", "note": "This is one small glass. Its step scatters from glass to glass by 0.6 to 1.2 V, depending on the layer, so only the mean of many is a prediction. A state's shares are as the DFT code divides it among the atoms, and another division would give other shares.", "zero_of_the_shifts": "The blank only adds HfO₂ to HfO₂, which should shift nothing, yet its vacuum step lies 0.26 ± 0.05 V from that of the stack with no layer, for an unknown cause. So the zero of these shifts is unsure by about that much, and those from the blank were mostly more negative than the measured ones.", "threshold_shift_of_all_cells_V": {"mean": -0.499, "standard_error": 0.071, "cells": 128, "mean_from_the_stack_with_no_layer": -0.234}, "r2SCAN": {"vacuum_step_hafnia_less_silica_eV": -0.996, "slab_gap_eV": 3.967, "highest_filled_state_shares": {"O": 0.93, "Si": 0.0, "Hf": 0.01, "Lu": 0.02, "Ac": 0.04}, "lowest_empty_state_shares": {"O": 0.4, "Si": 0.0, "Hf": 0.6, "Lu": 0.0, "Ac": 0.0}, "threshold_shift_V": -0.644, "largest_force_left_eV_per_angstrom": 0.411, "dopants": {"Ac": {"effective_coordination_number": 5.34, "oxygen_bond_angstrom": 2.53, "share_of_its_oxygens_on_Si": 0.37, "share_of_its_oxygens_on_Hf": 0.59}, "Lu": {"effective_coordination_number": 4.81, "oxygen_bond_angstrom": 2.183, "share_of_its_oxygens_on_Si": 0.33, "share_of_its_oxygens_on_Hf": 0.44}}, "Si_O_Si_bridges": 43, "oxygens_on_one_Si": 10, "O_O_bonds": 0}, "HSE06_on_that_structure": {"vacuum_step_hafnia_less_silica_eV": -1.163, "slab_gap_eV": 4.929}, "structure_from_the_learned_potentials": {"cell_angstrom": [10.5, 10.5, 29.0], "elements": "O O Si O Si O Si O O O O Si O Si O O Si O O O O O O Si O O O O Si O O O Si Si Si O O Si O O Si O Si O O Si Si O O Si O Si Si O Si Si O O O O O O O O O O O Si O O Si Si O O Hf Hf O O O Hf Hf O O O O Hf Hf O Hf O Hf Hf O O O O O O O Hf Hf O O O O O O O O O Hf Hf O O O Hf Hf O O Hf O Hf O O O O Hf O Hf Hf O Hf Hf O O O O O Hf O Hf O O O O O O Lu O O Ac Ac Ac O Ac O O Ac Lu O Ac O O O", "tags": "00001100111011010101000000110000100001011011001110101111010001100100101011122122111212212221211121221111211112211212122221222111222112221212122111111111111111111111", "positions_angstrom": [[2.664, 7.051, 7.23], [5.564, 3.476, 7.701], [6.219, 0.589, 6.731], [2.446, 10.055, 8.641], [4.907, 4.203, 11.624], [6.486, 9.94, 9.694], [6.163, 3.412, 6.2], [1.375, 8.033, 5.197], [5.511, 8.33, 11.487], [6.932, 7.099, 9.858], [0.083, 7.605, 11.975], [8.824, 4.387, 7.018], [4.512, 5.801, 11.746], [7.398, 5.03, 16.487], [7.292, 1.156, 7.843], [0.528, 5.259, 10.938], [5.41, 6.345, 5.707], [4.021, 7.172, 9.571], [6.736, 7.254, 5.398], [0.364, 9.724, 10.146], [0.376, 8.959, 7.448], [8.032, 5.595, 7.698], [9.531, 3.603, 8.259], [0.558, 3.048, 8.281], [3.46, 4.846, 8.279], [6.916, 9.828, 5.996], [8.241, 8.916, 11.239], [6.536, 4.176, 11.722], [0.179, 8.973, 5.85], [4.008, 6.889, 5.013], [3.392, 2.081, 8.301], [5.607, 4.732, 5.383], [0.175, 3.667, 11.141], [7.649, 8.38, 6.188], [3.836, 6.4, 8.157], [9.908, 4.815, 5.878], [5.872, 1.86, 5.734], [9.45, 9.995, 10.934], [5.21, 6.528, 7.306], [1.369, 7.572, 9.586], [7.529, 2.906, 11.552], [7.77, 8.082, 7.799], [4.262, 7.305, 11.176], [9.464, 6.826, 9.554], [9.162, 8.438, 5.551], [3.307, 0.58, 7.679], [8.084, 6.822, 8.742], [8.843, 0.585, 9.921], [9.047, 3.424, 11.233], [0.934, 4.253, 5.772], [4.233, 3.631, 12.975], [4.21, 3.451, 8.565], [7.33, 0.821, 9.42], [8.449, 3.84, 17.047], [1.163, 9.04, 8.866], [6.796, 8.58, 10.54], [0.987, 2.714, 5.151], [4.464, 3.556, 10.194], [1.383, 4.032, 7.302], [1.86, 5.415, 5.139], [4.829, 0.07, 7.427], [0.894, 2.943, 9.843], [6.857, 2.074, 10.306], [2.594, 0.757, 6.224], [7.766, 3.491, 6.219], [7.404, 1.998, 12.892], [0.278, 0.039, 5.343], [2.464, 6.873, 5.61], [3.102, 7.846, 12.153], [0.528, 1.597, 7.532], [0.248, 6.821, 10.573], [1.073, 1.298, 6.002], [6.247, 1.668, 18.701], [3.639, 7.2, 16.264], [2.038, 5.401, 20.148], [2.531, 8.764, 23.566], [1.06, 8.767, 22.173], [2.598, 3.19, 19.692], [9.031, 8.775, 21.966], [2.533, 1.762, 23.566], [9.391, 9.601, 19.024], [0.935, 2.341, 17.619], [8.322, 7.961, 19.274], [1.385, 0.015, 23.987], [7.392, 1.401, 15.81], [2.532, 5.26, 23.564], [10.448, 3.513, 22.451], [0.203, 10.471, 20.362], [7.785, 5.265, 23.55], [3.83, 7.012, 23.936], [5.195, 7.014, 22.46], [4.274, 1.641, 19.536], [3.829, 0.013, 23.941], [0.175, 3.709, 20.382], [5.993, 8.673, 17.909], [3.792, 2.024, 17.571], [9.032, 1.764, 21.968], [4.973, 10.465, 15.719], [1.064, 5.262, 22.168], [5.193, 0.014, 22.463], [5.897, 5.026, 19.621], [5.63, 6.989, 20.203], [5.164, 10.408, 20.362], [4.084, 5.146, 18.531], [3.777, 8.768, 21.98], [3.408, 9.086, 18.36], [0.712, 8.978, 18.298], [2.921, 3.871, 15.62], [6.229, 4.433, 15.579], [6.307, 8.765, 22.167], [5.196, 3.513, 22.46], [2.618, 3.713, 17.602], [1.3, 5.142, 18.316], [6.309, 1.762, 22.174], [1.319, 8.713, 14.602], [10.45, 7.014, 22.449], [1.98, 9.011, 19.821], [9.082, 7.017, 23.918], [6.639, 0.012, 23.985], [7.784, 8.765, 23.552], [9.035, 5.266, 21.965], [6.518, 8.884, 19.873], [1.385, 3.514, 23.987], [9.08, 0.017, 23.929], [3.781, 1.761, 21.98], [7.64, 4.018, 19.922], [0.873, 1.939, 19.654], [0.909, 5.407, 14.388], [7.787, 1.763, 23.556], [10.447, 0.017, 22.453], [3.829, 3.51, 23.936], [9.067, 1.947, 16.937], [7.558, 1.975, 20.083], [6.309, 5.265, 22.166], [6.64, 3.518, 23.981], [1.387, 7.011, 23.982], [2.391, 1.094, 14.376], [9.08, 3.516, 23.922], [4.287, 7.321, 18.066], [3.781, 5.26, 21.98], [6.785, 9.96, 16.332], [1.063, 1.765, 22.171], [6.641, 7.016, 23.98], [2.489, 0.552, 19.678], [8.387, 6.172, 15.923], [2.939, 7.141, 19.737], [10.037, 1.808, 15.181], [8.601, 0.713, 13.982], [7.82, 10.392, 20.138], [7.81, 9.369, 14.78], [1.821, 9.85, 12.646], [3.111, 6.028, 14.22], [9.355, 5.57, 19.038], [6.747, 5.636, 17.909], [2.572, 10.166, 16.373], [8.695, 10.345, 17.316], [9.289, 1.791, 19.007], [5.103, 2.444, 14.987], [1.233, 2.952, 14.431], [9.922, 0.005, 12.398], [9.889, 7.209, 14.351], [5.16, 3.328, 20.403], [0.473, 6.834, 20.368], [0.859, 3.031, 12.431]]}, "structure_after_r2SCAN": {"cell_angstrom": [10.5, 10.5, 29.0], "elements": "O O Si O Si O Si O O O O Si O Si O O Si O O O O O O Si O O O O Si O O O Si Si Si O O Si O O Si O Si O O Si Si O O Si O Si Si O Si Si O O O O O O O O O O O Si O O Si Si O O Hf Hf O O O Hf Hf O O O O Hf Hf O Hf O Hf Hf O O O O O O O Hf Hf O O O O O O O O O Hf Hf O O O Hf Hf O O Hf O Hf O O O O Hf O Hf Hf O Hf Hf O O O O O Hf O Hf O O O O O O Lu O O Ac Ac Ac O Ac O O Ac Lu O Ac O O O", "tags": "00001100111011010101000000110000100001011011001110101111010001100100101011122122111212212221211121221111211112211212122221222111222112221212122111111111111111111111", "positions_angstrom": [[2.664, 7.051, 7.23], [5.564, 3.476, 7.701], [6.219, 0.589, 6.731], [2.446, 10.055, 8.641], [4.934, 4.295, 11.537], [6.541, 9.975, 9.725], [6.163, 3.412, 6.2], [1.375, 8.033, 5.197], [5.604, 8.333, 11.497], [7.036, 7.113, 9.886], [0.094, 7.608, 11.793], [8.824, 4.387, 7.018], [4.491, 5.884, 11.679], [7.626, 5.347, 16.253], [7.292, 1.156, 7.843], [0.687, 5.245, 10.807], [5.41, 6.345, 5.707], [4.099, 7.243, 9.506], [6.736, 7.254, 5.398], [0.384, 9.721, 10.067], [0.376, 8.959, 7.448], [8.032, 5.595, 7.698], [9.531, 3.603, 8.259], [0.558, 3.048, 8.281], [3.46, 4.846, 8.279], [6.916, 9.828, 5.996], [8.319, 8.943, 11.243], [6.569, 4.327, 11.568], [0.179, 8.973, 5.85], [4.008, 6.889, 5.013], [3.392, 2.081, 8.301], [5.607, 4.732, 5.383], [0.207, 3.704, 11.104], [7.649, 8.38, 6.188], [3.836, 6.4, 8.157], [9.908, 4.815, 5.878], [5.872, 1.86, 5.734], [9.532, 10.002, 10.925], [5.21, 6.528, 7.306], [1.447, 7.547, 9.494], [7.581, 3.066, 11.421], [7.77, 8.082, 7.799], [4.308, 7.397, 11.106], [9.561, 6.778, 9.42], [9.162, 8.438, 5.551], [3.307, 0.58, 7.679], [8.13, 6.823, 8.729], [8.886, 0.628, 9.96], [9.073, 3.616, 11.07], [0.934, 4.253, 5.772], [4.27, 3.605, 12.8], [4.21, 3.451, 8.565], [7.382, 0.856, 9.43], [8.755, 4.266, 16.841], [1.191, 9.018, 8.841], [6.88, 8.603, 10.552], [0.987, 2.714, 5.151], [4.478, 3.568, 10.158], [1.383, 4.032, 7.302], [1.86, 5.415, 5.139], [4.829, 0.07, 7.427], [0.912, 2.898, 9.838], [6.909, 2.168, 10.222], [2.594, 0.757, 6.224], [7.766, 3.491, 6.219], [7.552, 2.189, 12.768], [0.278, 0.039, 5.343], [2.464, 6.873, 5.61], [3.15, 8.058, 11.97], [0.528, 1.597, 7.532], [0.327, 6.789, 10.457], [1.073, 1.298, 6.002], [7.151, 2.067, 18.271], [4.026, 7.525, 16.183], [2.644, 5.706, 19.878], [3.177, 9.101, 23.313], [1.706, 9.104, 21.92], [3.215, 3.505, 19.521], [9.677, 9.112, 21.712], [3.178, 2.099, 23.313], [9.921, 10.03, 18.742], [1.732, 2.606, 17.448], [8.907, 8.343, 19.015], [2.031, 0.353, 23.734], [7.524, 1.568, 15.549], [3.178, 5.597, 23.311], [11.094, 3.851, 22.198], [0.794, 10.812, 20.115], [8.431, 5.603, 23.297], [4.476, 7.35, 23.683], [5.84, 7.352, 22.207], [4.839, 1.966, 19.268], [4.474, 0.35, 23.688], [0.777, 4.04, 20.128], [6.492, 8.946, 17.72], [4.561, 2.49, 17.364], [9.677, 2.102, 21.715], [5.287, 10.537, 15.422], [1.709, 5.6, 21.914], [5.838, 0.352, 22.21], [6.451, 5.361, 19.441], [6.217, 7.341, 20.019], [5.856, 10.843, 20.078], [4.552, 5.498, 18.51], [4.423, 9.106, 21.727], [3.956, 9.421, 18.181], [1.243, 9.357, 18.043], [3.229, 4.16, 15.411], [6.469, 4.608, 15.441], [6.953, 9.103, 21.914], [5.842, 3.851, 22.207], [3.2, 4.022, 17.378], [1.874, 5.477, 18.064], [6.955, 2.1, 21.921], [1.78, 8.772, 14.346], [11.096, 7.352, 22.196], [2.529, 9.359, 19.583], [9.728, 7.355, 23.665], [7.285, 0.35, 23.732], [8.43, 9.103, 23.299], [9.681, 5.604, 21.712], [7.135, 9.205, 19.624], [2.03, 3.852, 23.734], [9.726, 0.354, 23.676], [4.427, 2.098, 21.727], [8.232, 4.393, 19.68], [1.482, 2.264, 19.391], [1.046, 5.546, 14.288], [8.432, 2.101, 23.303], [11.092, 0.354, 22.2], [4.475, 3.847, 23.683], [8.919, 2.255, 16.851], [8.147, 2.324, 19.906], [6.955, 5.603, 21.913], [7.286, 3.855, 23.728], [2.033, 7.349, 23.728], [2.549, 1.304, 14.24], [9.726, 3.853, 23.668], [4.809, 7.629, 17.925], [4.427, 5.598, 21.727], [7.107, 10.109, 16.042], [1.709, 2.103, 21.918], [7.287, 7.354, 23.727], [3.106, 0.9, 19.496], [8.474, 6.541, 15.599], [3.477, 7.507, 19.587], [10.164, 2.15, 15.231], [8.921, 1.071, 13.848], [8.421, 10.736, 19.976], [8.229, 9.615, 14.522], [2.068, 10.237, 12.459], [3.171, 6.415, 14.142], [9.935, 5.906, 18.756], [7.025, 6.011, 17.68], [2.914, 10.149, 16.097], [8.961, 10.588, 17.1], [9.848, 2.068, 18.723], [5.297, 2.592, 14.755], [1.393, 3.225, 14.429], [10.088, 0.024, 12.347], [10.009, 7.553, 14.115], [5.87, 3.551, 20.134], [1.034, 7.153, 20.126], [0.724, 3.04, 12.457]]}, "run_times": ["melt and quench of 2 cells with the learned potential PET-MAD, 64 runs (164 atoms): 3,224 to 7,169 s each on 4 vCPUs (AMD EPYC, Intel Xeon).", "r²SCAN relaxation, 128 runs (164 atoms): 343 to 2,541 s each on 16 vCPUs (AMD EPYC, Intel Xeon).", "HSE06 single point, 4 runs (164 atoms): 760 to 2,092 s each on 16 vCPUs (AMD EPYC, Intel Xeon)."]}